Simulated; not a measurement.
{"formula": "Li2MnInS4", "space_group": "P2/m", "property": "Bader charges", "method": {"name": "r²SCAN, with Bader's analysis of the density", "program": "our DFT code", "known_error": "In our tests on over 100 crystals, our DFT code's and VASP's mean charges of an element differed by 0.01 e in the median, and by about 0.3 e at most, in perchlorates, where our DFT code's match a calculation with all the electrons."}, "notes": ["A Bader charge is not an oxidation state: in a salt it's usually smaller, and in an alloy it also counts how the atoms share the space.", "Our own script averages the atoms' charges, and gives any maximum of the density on a bond between two like atoms of a non-metal or metalloid to those atoms.", "Electrons between the atoms, as in an electride, count as an atom's unless the density has a maximum there.", "The remaining notes are on the crystal's structure and ground state.", "Without a U, r²SCAN can turn an insulating sulfide or selenide with moments into a metal, as r²SCAN did GaV₄S₈ in our tests, though most such metals had no gap in HSE06 either.", "r²SCAN can give a metal moments that are too large, or that the real one lacks, and can choose the wrong order."], "values": {"mean_charges_e": {"Li": 0.9, "Mn": 1.37, "In": 1.47, "S": -1.16}, "mean_basin_volumes_Å3": {"Li": 3.7, "Mn": 10.4, "In": 14.2, "S": 27.2}}, "structure": {"cell": {"a": 6.314, "b": 3.662, "c": 6.438, "beta": 108.99}, "sites": [["Li", "1a", 0, 0, 0], ["Li", "1e", 0.5, 0.5, 0], ["Mn", "1f", 0, 0.5, 0.5], ["In", "1g", 0.5, 0, 0.5], ["S", "2m", 0.2356, 0, 0.7356], ["S", "2n", 0.2374, 0.5, 0.2634]], "relaxed_in": "r²SCAN", "starting_structure": "a calculated one from the Alexandria database"}, "ground_state": {"method": "r²SCAN", "program": "our DFT code", "energy_above_hull_meV_per_atom": 55, "magnetic_order": "ferromagnetic"}, "run_times": {"this_property": ["Our DFT code, r²SCAN single point with Bader charges (8 atoms, 686 k-points, spin-polarised): 54 s on 16 vCPUs (Intel Xeon)."]}}